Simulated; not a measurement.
{"formula": "Pa2ZnSi3", "space_group": "P-6m2", "property": "optical response and colour of a metal", "method": {"name": "r²SCAN", "program": "dft", "known_error": "In our tests on 21 metals, its reflectance near 633 nm missed the measured one by 4 percentage points in the median, but by 19 to 28 in copper, TiN and AuAl₂, and in an earlier test by 38 in VN."}, "notes": ["The spectrum is that of independent particles, without local fields or spin–orbit coupling. The free electrons' damping isn't calculated, but taken as 0.1 eV. The transitions between bands are smeared by 0.1 eV, and their lifetimes, which would smooth peaks and dips, are left out.", "A reflectance is a flat surface's at normal incidence, and the colour is that of its mirror reflection in daylight. They and ε are means over polarisations. The film is free-standing and has that mean ε, and the sunlight is AM1.5G. The sphere is far smaller than the wavelength, and a value for a range is a mean over photon energy. The dip is the lowest clear local minimum from 390 to 750 nm, and its place is only rough.", "These are the figures of the magnetic order that is given, and can change much with that order. The plasma energy and colour can be far off if the moments are false. Correlation, which makes the electrons of a narrow f band heavier, is left out, so the real plasma energies are probably lower. r²SCAN misplaces the f levels of Pa, so the transitions from or to them are unreliable.", "The lowest plasmon is taken as the first energy at which ε₁ rises through zero with an ε₂ under 2, or under 5 if that zero is sharp. The strongest peak of energy loss can lie far higher. Over 8 eV ε₁ often grazes zero, so the plasmon can be many eV wide, and another zero could have counted. Its energy hasn't been tested against measurement.", "The remaining notes are on the crystal's structure and ground state.", "Few compounds of Pa have been made, so a missing competing phase is likelier than usual.", "DFT can miss strong correlation in the 5f bands of protactinium, so the real states at the Fermi level may be quite different."], "caution": "The crystal's structure or ground state is in some doubt; see the notes after the results.", "values": {"unscreened_plasma_energy_of_free_electrons_eV": 2.75, "least_unscreened_plasma_energy_over_polarisations_eV": 2.19, "polarisation_of_plasmon_and_onset": "across c", "lowest_plasmon_eV": 16.42, "interband_onset_eV": null, "reflectance_percent": {"450 nm": 50, "550 nm": 47, "633 nm": 47, "650 nm": 47}, "permittivity_at_633_nm": {"ε1": 5.9, "ε2": 18}, "dip_in_reflectance": {"wavelength_nm": 670, "reflectance_percent": 46}, "interband_ε2": {"0.5 eV": 99, "0.75 eV": 55, "1 eV": 32, "1.25 eV": 20, "1.5 eV": 17, "2 eV": 18, "3 eV": 18, "5 eV": 12}, "colour_CIELAB": {"L*": 75, "a*": 0, "b*": -2, "C*": 2}, "sunlight_absorbed_by_an_opaque_piece_percent": 45, "daylight_through_a_10_nm_film_percent": 25, "width_of_hyperbolic_range_eV": 0.0, "absorption_of_a_small_sphere_in_water_um2_per_um3": {"400 to 700 nm": 12, "700 to 1350 nm": 6.5}, "mean_interband_ε2_from_800_to_2500_nm": 40}, "structure": {"cell": {"a": 4.056, "c": 7.959}, "sites": [["Pa", "2g", 0, 0, 0.264], ["Zn", "1c", "1/3", "2/3", 0], ["Si", "1d", "1/3", "2/3", 0.5], ["Si", "1e", "2/3", "1/3", 0], ["Si", "1f", "2/3", "1/3", 0.5]], "relaxed_in": "r²SCAN", "starting_structure": "a guess, made by putting other elements into another crystal's structure, and relaxing or resizing it with learned potentials"}, "ground_state": {"method": "r²SCAN", "program": "dft", "energy_above_hull_meV_per_atom": 0, "magnetic_order": "antiferromagnetic", "kind_of_order_is_decided_in_this_method": false}, "notes_on_the_results": {"notes": ["The free electrons' plasma energy is 2.75 eV (3.0 across c and 2.2 along c). The plasmon is given for light polarised across c, where the crystal conducts best. That polarisation's ε₁ first rises through zero at 1.56 eV, but with an ε₂ of 18 that is too damped to count as a plasmon. The lowest zero that is sharp, or has little loss, is the plasmon at 16.42 eV.", "For light polarised across c, the ε₂ of the transitions between bands is already over 1 at 0.3 eV, the lowest energy that is looked at, so no onset is given. A clear window, in which it stays under 1 just above the plasmon, is looked for only where the plasmon lies under 5 eV.", "At 633 nm, depending on the polarisation, it reflects 49% across c and 44% along c, a contrast of 5 points.", "The absorption of a small sphere of it in water has no strong, clear peak between 0.5 and 5 eV, but rises to 40 μm² per μm³ by 5 eV. The sphere's plasmon needs ε₁ near −3.5 and a small ε₂.", "From 3.53 eV to 4.28 eV, ε₁ is negative for one polarisation and positive for another, and that is the widest of several such stretches. But to count as hyperbolic it has to be larger in size than ε₂ in both, and no such range is 0.05 eV wide. Within that stretch it comes nearest at 4.08 eV, where ε is −1.1 + 11i across c and 1.3 + 11i along c.", "The remaining notes are on the crystal's structure and ground state.", "The magnetic order is undecided, since the lowest states are too close to rank with confidence. DFT often gives a metal weak moments that the real one lacks, so this one's may not be real."]}, "run_times": {"this_property": ["r²SCAN single point with independent-particle optics (12 atoms, 576 k-points, 114 empty bands, k·p interpolation between the k-points, spin-polarised): 89 min on 16 vCPUs (Intel Xeon)."]}}